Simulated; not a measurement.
{"formula": "Ba6As3IBr2", "space_group": "C2/m", "property": "Bader charges", "method": {"name": "r²SCAN+rVV10, with Bader's analysis of the density", "program": "our DFT code", "known_error": "In our tests on over 100 crystals, our DFT code's and VASP's mean charges of an element differed by 0.01 e in the median, and by about 0.3 e at most, in perchlorates, where our DFT code's match a calculation with all the electrons."}, "notes": ["A Bader charge is not an oxidation state: in a salt it's usually smaller, and in an alloy it also counts how the atoms share the space.", "Our own script averages the atoms' charges, and gives any maximum of the density on a bond between two like atoms of a non-metal or metalloid to those atoms.", "The values leave out spin–orbit coupling.", "The remaining notes are on the crystal's structure and ground state.", "The gap in r²SCAN+rVV10 is typically 20 to 30% too narrow, by our tests."], "values": {"mean_charges_e": {"Ba": 1.36, "As": -1.87, "I": -0.82, "Br": -0.86}, "mean_basin_volumes_Å3": {"Ba": 30.5, "As": 47.6, "I": 53.3, "Br": 45.9}}, "structure": {"cell": {"a": 21.019, "b": 4.778, "c": 9.664, "beta": 104.16}, "sites": [["Ba", "4i", 0.1598, 0, 0.1005], ["Ba", "4i", 0.1761, 0, 0.5662], ["Ba", "4i", 0.4928, 0, 0.7743], ["As", "2a", 0, 0, 0], ["As", "4i", 0.3338, 0, 0.6682], ["I", "2c", 0, 0, 0.5], ["Br", "4i", 0.3329, 0, 0.1664]], "relaxed_in": "r²SCAN+rVV10", "starting_structure": "a calculated one from the Alexandria database"}, "ground_state": {"method": "r²SCAN+rVV10", "program": "our DFT code", "energy_above_hull_meV_per_atom": 6, "magnetic_order": "none"}, "run_times": {"this_property": ["Our DFT code, r²SCAN+rVV10 single point with Bader charges (12 atoms, 96 k-points): 15 s on 16 vCPUs (Intel Xeon)."]}}